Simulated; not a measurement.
{"formula": "Cs2AuBr", "space_group": "P4/mmm", "property": "spin–orbit splittings at the band edges", "method": {"name": "r²SCAN with spin–orbit coupling", "program": "dft", "known_error": "In our tests on 11 semiconductors with no atom heavier than tellurium, r²SCAN's split-off energies were typically 5% under the measured ones (in Carrier and Wei, arXiv:cond-mat/0403409), while its gaps are usually too narrow, and its spin splittings have had only one test against measurement (Sakano et al., arXiv:1205.3005)."}, "notes": ["The bands, and so the gap, were made self-consistent with spin–orbit coupling, with no atom moved.", "The crystal has an inversion, which with time reversal keeps every level twofold, so no band's spins are split.", "The remaining notes are on the crystal's structure and ground state.", "In our tests on compounds of Rh, Ir, Pd, Pt or Au with oxygen or a halogen, the gap in r²SCAN+rVV10 was typically 30 to 50% narrower than HSE06's, which may itself be too wide."], "values": {"r²SCAN_gap_without_the_coupling_eV": 2.65, "r²SCAN_gap_with_the_coupling_eV": 2.61, "valence_top_at": "A", "conduction_bottom_at": "Z", "valence_spin_splitting_meV": 0, "valence_spin_splitting_coefficient_α_eV_Å": 0, "conduction_spin_splitting_meV": 0, "conduction_spin_splitting_coefficient_α_eV_Å": 0}, "structure": {"cell": {"a": 4.22, "c": 8.521}, "sites": [["Cs", "2g", 0, 0, 0.2508], ["Au", "1c", 0.5, 0.5, 0], ["Br", "1d", 0.5, 0.5, 0.5]], "relaxed_in": "r²SCAN+rVV10", "starting_structure": "a calculated one from the Alexandria database"}, "ground_state": {"method": "r²SCAN+rVV10", "program": "dft", "energy_above_hull_meV_per_atom": 9, "magnetic_order": "none"}, "notes_on_the_results": {"notes": ["Without the coupling, neither edge is a threefold level that lies clear of the other bands, so no split-off energy is given."]}, "run_times": {"this_property": ["r²SCAN single point, 2 runs (4 atoms): 6 s (64 k-points) and 8 s (294 k-points) on 4 vCPUs.", "r²SCAN single point with band energies, 3 runs (4 atoms, 64 k-points): from 5 s (bands at 7 k-points) to 8 s (bands at 20 k-points) on 4 vCPUs (Intel Xeon), summing to 21 s.", "r²SCAN+SOC single point with band energies (4 atoms, 64 k-points, with a search for the band edges over many further k-points): 7 s on 16 vCPUs (AMD EPYC).", "Together these used 4.2 vCPU-minutes."]}}